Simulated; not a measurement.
{"material": "amorphous SiO₂/largely crystalline HfO₂ with an oxide layer of 75% Ge and 25% Ce", "family": "dipole layers between amorphous silica and largely crystalline hafnia", "design": {"dopant": "Ge", "codopant": "Ce", "share": 25}, "added_cations_1e14_per_cm2": {"Ce": 1.81, "Ge": 5.44}, "method": "Learned potentials made this structure. NEP89 quenched the two films, and PET-MAD relaxed them, and then, with every mass set to 25 u, melted the middle of the stack at 5000 K, held it at 3200 K for 4.5 ps, cooled it to 1400 K in 9 ps and then to 100 K, and relaxed it. r²SCAN at 500 eV (PAW, Γ point, dipole correction) then relaxed it for up to 12 steps, towards 0.12 eV/Å. Atoms tagged 0 stayed where the potentials put them, and those tagged 2 moved as one body. The undoped stacks' and crystalline oxides' values were calculated beforehand in the DFT code, with the same PAW files. A threshold shift is the vacuum step of a blank, which is the same stack with a layer of HfO₂, less this stack's.", "check_against_measurements": "This method missed its check: for six elements, differences between mean shifts were 0.32 V off, where 0.25 was allowed and predicting no change gives 0.44. That supports a large change's direction, and not its size. The other quantities are unchecked. No measured shift was compared for Ce. No measured shift was compared for Ge.", "limits": "There is no silicon channel, gate metal or fixed charge, and the layer was put at the interface by hand. The potentials have no explicit long-range electrostatics. PET-MAD's energies favour large dipoles more than r²SCAN's do, so it probably exaggerates differences between layers. The slab's free faces can set its gap. The melt's height is fixed by an assumed volume for each oxide, which the added thickness mostly repeats.", "note": "This is one small glass. Its step scatters from glass to glass by 0.6 to 1.2 V, depending on the layer, so only the mean of many is a prediction. A state's shares are as the DFT code divides it among the atoms, and another division would give other shares.", "zero_of_the_shifts": "The blank only adds HfO₂ to HfO₂, which should shift nothing, yet its vacuum step lies 0.26 ± 0.05 V from that of the stack with no layer, for an unknown cause. So the zero of these shifts is unsure by about that much, and those from the blank were mostly more negative than the measured ones.", "threshold_shift_of_all_cells_V": {"mean": -0.281, "standard_error": 0.07, "cells": 121, "mean_from_the_stack_with_no_layer": -0.006}, "r2SCAN": {"vacuum_step_hafnia_less_silica_eV": -0.587, "slab_gap_eV": 1.302, "highest_filled_state_shares": {"O": 0.95, "Si": 0.0, "Hf": 0.04, "Ce": 0.0, "Ge": 0.01}, "lowest_empty_state_shares": {"O": 0.03, "Si": 0.0, "Hf": 0.0, "Ce": 0.97, "Ge": 0.0}, "threshold_shift_V": -0.808, "largest_force_left_eV_per_angstrom": 0.118, "dopants": {"Ce": {"effective_coordination_number": 4.86, "oxygen_bond_angstrom": 2.229, "share_of_its_oxygens_on_Si": 0.18, "share_of_its_oxygens_on_Hf": 0.45}, "Ge": {"effective_coordination_number": 4.19, "oxygen_bond_angstrom": 1.782, "share_of_its_oxygens_on_Si": 0.1, "share_of_its_oxygens_on_Hf": 0.57}}, "Si_O_Si_bridges": 46, "oxygens_on_one_Si": 4, "O_O_bonds": 0}, "structure_from_the_learned_potentials": {"cell_angstrom": [10.5, 10.5, 29.0], "elements": "O O Si O Si O O O O O Si Si O O O O O O O Si O O Si O O O O O Si O O O O Si O Si O Si O O Si O O O Si O O O Si O Si Si Si Si Si O O O O O O O O O Si Si Si Si O Si O Si O O O Hf O O O O O O O Hf Hf O O O O O Hf Hf O O O O O O Hf Hf O O Hf O Hf O O Hf Hf O Hf Hf O O Hf O Hf O O Hf O O O O O O Hf O Hf O O Hf O O O Hf O Hf Hf O O Hf Hf O O O O O Ce O Ge Ge O O O O Ge O Ge Ge O O O Ge Ce O O O", "tags": "111011001000011111000100110010101011101010011011010000000011000001111111212212121112222111212211112111111221122112221222212122221122111211222112111111111111111111111111", "positions_angstrom": [[2.323, 3.534, 11.788], [10.249, 4.695, 9.443], [2.2, 0.583, 9.406], [2.556, 7.418, 8.604], [1.444, 2.189, 11.947], [8.552, 1.285, 13.264], [2.048, 0.667, 7.777], [3.734, 3.728, 5.843], [1.714, 9.552, 9.712], [0.396, 8.59, 7.559], [4.088, 7.032, 8.253], [5.14, 9.681, 6.724], [4.251, 5.845, 7.166], [2.141, 1.253, 13.093], [4.775, 10.479, 11.647], [7.938, 3.737, 12.34], [0.127, 7.377, 9.787], [0.901, 5.713, 11.581], [7.866, 5.01, 7.454], [4.957, 4.532, 6.527], [5.914, 10.472, 7.926], [8.286, 10.483, 9.085], [1.022, 4.642, 8.417], [4.654, 8.32, 7.463], [6.353, 1.424, 10.133], [6.461, 9.002, 10.167], [7.579, 8.41, 7.755], [7.849, 2.363, 8.193], [8.953, 2.408, 12.213], [9.134, 9.117, 5.682], [0.005, 2.747, 12.446], [1.551, 3.405, 7.505], [7.206, 4.248, 9.817], [1.189, 8.236, 8.907], [6.994, 9.76, 12.738], [10.232, 5.979, 10.491], [5.125, 7.901, 12.008], [7.139, 3.821, 8.273], [3.578, 5.763, 11.645], [9.204, 5.132, 5.311], [2.276, 4.981, 11.113], [6.347, 9.361, 5.649], [3.873, 10.435, 6.051], [2.265, 4.896, 9.469], [5.872, 9.302, 11.674], [7.524, 7.031, 5.568], [6.172, 5.541, 11.738], [1.322, 1.466, 10.483], [2.306, 0.413, 6.193], [3.712, 1.126, 9.669], [7.704, 5.474, 5.905], [7.001, 9.549, 8.749], [0.225, 5.644, 5.699], [2.143, 3.384, 5.963], [7.676, 8.526, 6.129], [5.615, 3.677, 7.744], [6.231, 4.824, 5.499], [2.024, 1.841, 5.46], [4.917, 6.673, 9.602], [8.862, 1.971, 10.666], [0.423, 7.21, 5.243], [0.58, 5.734, 7.292], [1.295, 9.807, 5.527], [1.266, 4.502, 5.134], [0.193, 8.676, 5.967], [4.942, 6.515, 11.225], [7.567, 4.892, 11.224], [7.852, 1.461, 9.54], [8.75, 5.991, 11.134], [7.258, 0.457, 13.846], [4.781, 2.692, 11.682], [4.874, 1.354, 10.79], [9.116, 6.854, 22.031], [9.595, 2.945, 18.018], [7.366, 9.606, 23.805], [5.619, 8.317, 23.425], [3.989, 0.292, 20.109], [2.12, 4.334, 21.842], [5.725, 7.442, 18.941], [3.87, 1.924, 23.864], [3.775, 0.756, 15.736], [3.841, 5.47, 20.122], [1.812, 5.454, 18.252], [9.122, 3.075, 23.43], [0.368, 0.49, 22.331], [5.624, 4.325, 21.845], [0.372, 1.924, 23.858], [3.989, 2.914, 19.85], [0.368, 8.362, 19.934], [7.539, 2.798, 20.001], [9.117, 8.318, 23.424], [9.022, 9.628, 19.619], [3.863, 9.608, 23.799], [7.367, 7.166, 23.852], [0.251, 0.343, 20.144], [2.29, 9.198, 15.584], [3.71, 8.264, 19.89], [8.716, 7.731, 19.061], [7.368, 5.734, 22.325], [8.502, 3.798, 16.561], [7.278, 10.399, 20.291], [6.093, 1.595, 13.92], [5.559, 9.413, 19.522], [3.432, 3.238, 14.739], [2.073, 9.379, 19.722], [3.865, 7.168, 23.851], [3.868, 4.363, 23.797], [2.226, 4.079, 19.747], [0.479, 1.563, 18.479], [0.363, 9.609, 23.796], [3.866, 5.737, 22.325], [7.343, 6.565, 18.222], [7.35, 5.425, 20.177], [7.372, 1.922, 23.866], [3.868, 0.49, 22.337], [0.37, 4.364, 23.793], [3.704, 6.724, 18.499], [5.622, 9.576, 21.847], [2.118, 6.856, 22.027], [5.622, 3.072, 23.432], [2.121, 1.604, 22.043], [9.556, 0.137, 17.823], [5.618, 6.85, 22.035], [4.171, 7.598, 16.661], [2.115, 9.58, 21.841], [9.12, 4.329, 21.842], [2.121, 3.076, 23.427], [5.621, 1.601, 22.05], [3.747, 1.422, 18.37], [10.374, 7.616, 16.75], [9.118, 1.604, 22.046], [7.369, 0.487, 22.338], [4.101, 4.995, 17.172], [6.657, 4.556, 17.97], [5.286, 2.451, 17.624], [2.117, 8.32, 23.421], [4.599, 10.036, 17.747], [5.926, 3.794, 19.85], [0.367, 5.739, 22.32], [7.372, 4.362, 23.8], [9.112, 9.579, 21.845], [9.19, 4.024, 19.776], [0.128, 6.841, 18.645], [0.368, 7.168, 23.847], [7.745, 10.168, 15.2], [10.061, 4.274, 15.542], [7.233, 9.671, 18.001], [1.216, 2.069, 15.746], [5.34, 3.614, 13.53], [9.112, 5.36, 18.073], [2.587, 1.626, 14.773], [7.998, 0.247, 16.84], [1.922, 6.294, 15.445], [2.023, 7.908, 18.056], [6.579, 3.966, 15.463], [0.496, 2.938, 20.04], [5.426, 3.969, 16.781], [5.036, 5.83, 14.318], [4.026, 9.474, 16.079], [1.513, 7.794, 16.23], [0.246, 5.489, 20.231], [2.033, 0.239, 18.234], [6.858, 6.84, 16.32], [5.399, 7.151, 15.366], [1.644, 4.299, 16.076], [5.192, 8.876, 14.862], [2.172, 2.792, 18.07], [7.844, 1.935, 16.511]]}, "structure_after_r2SCAN": {"cell_angstrom": [10.5, 10.5, 29.0], "elements": "O O Si O Si O O O O O Si Si O O O O O O O Si O O Si O O O O O Si O O O O Si O Si O Si O O Si O O O Si O O O Si O Si Si Si Si Si O O O O O O O O O Si Si Si Si O Si O Si O O O Hf O O O O O O O Hf Hf O O O O O Hf Hf O O O O O O Hf Hf O O Hf O Hf O O Hf Hf O Hf Hf O O Hf O Hf O O Hf O O O O O O Hf O Hf O O Hf O O O Hf O Hf Hf O O Hf Hf O O O O O Ce O Ge Ge O O O O Ge O Ge Ge O O O Ge Ce O O O", "tags": "111011001000011111000100110010101011101010011011010000000011000001111111212212121112222111212211112111111221122112221222212122221122111211222112111111111111111111111111", "positions_angstrom": [[2.255, 3.563, 11.86], [10.236, 4.689, 9.432], [2.184, 0.574, 9.385], [2.556, 7.418, 8.604], [1.405, 2.182, 11.888], [8.435, 1.251, 13.319], [2.048, 0.667, 7.777], [3.734, 3.728, 5.843], [1.684, 9.557, 9.721], [0.396, 8.59, 7.559], [4.088, 7.032, 8.253], [5.14, 9.681, 6.724], [4.251, 5.845, 7.166], [2.211, 1.204, 12.919], [4.715, 10.439, 11.574], [7.915, 3.714, 12.345], [0.119, 7.369, 9.773], [0.849, 5.713, 11.58], [7.866, 5.01, 7.454], [4.957, 4.532, 6.527], [5.914, 10.472, 7.926], [8.284, 10.476, 9.091], [1.022, 4.642, 8.417], [4.654, 8.32, 7.463], [6.344, 1.386, 10.125], [6.422, 8.956, 10.121], [7.579, 8.41, 7.755], [7.849, 2.363, 8.193], [8.891, 2.356, 12.26], [9.134, 9.117, 5.682], [-0.037, 2.652, 12.457], [1.551, 3.405, 7.505], [7.189, 4.233, 9.822], [1.189, 8.236, 8.907], [6.951, 9.724, 12.631], [10.194, 5.979, 10.474], [5.082, 7.868, 11.979], [7.139, 3.821, 8.273], [3.534, 5.766, 11.589], [9.204, 5.132, 5.311], [2.223, 4.984, 11.117], [6.347, 9.361, 5.649], [3.873, 10.435, 6.051], [2.245, 4.876, 9.481], [5.813, 9.263, 11.606], [7.524, 7.031, 5.568], [6.134, 5.503, 11.747], [1.314, 1.53, 10.398], [2.306, 0.413, 6.193], [3.71, 1.06, 9.588], [7.704, 5.474, 5.905], [7.001, 9.549, 8.749], [0.225, 5.644, 5.699], [2.143, 3.384, 5.963], [7.676, 8.526, 6.129], [5.615, 3.677, 7.744], [6.231, 4.824, 5.499], [2.024, 1.841, 5.46], [4.928, 6.643, 9.584], [8.824, 1.935, 10.703], [0.423, 7.21, 5.243], [0.58, 5.734, 7.292], [1.295, 9.807, 5.527], [1.266, 4.502, 5.134], [0.193, 8.676, 5.967], [4.918, 6.479, 11.203], [7.543, 4.869, 11.237], [7.843, 1.453, 9.541], [8.712, 5.982, 11.118], [7.095, 0.397, 13.776], [4.664, 2.696, 11.505], [4.843, 1.312, 10.718], [8.171, 6.377, 21.963], [8.68, 2.508, 18.015], [6.422, 9.13, 23.737], [4.674, 7.841, 23.357], [3.042, -0.172, 20.055], [1.176, 3.857, 21.773], [4.81, 7.042, 18.858], [2.926, 1.447, 23.796], [3.12, 0.37, 15.757], [2.922, 4.999, 19.992], [0.859, 5.036, 18.161], [8.178, 2.598, 23.361], [-0.577, 0.013, 22.263], [4.68, 3.849, 21.776], [-0.573, 1.447, 23.79], [2.968, 2.439, 19.828], [-0.517, 7.907, 19.822], [6.547, 2.385, 19.876], [8.172, 7.842, 23.356], [8.111, 9.16, 19.58], [2.919, 9.131, 23.731], [6.423, 6.69, 23.784], [-0.683, -0.138, 20.136], [1.506, 8.84, 15.529], [2.792, 7.78, 19.853], [7.807, 7.289, 18.992], [6.423, 5.258, 22.257], [7.647, 3.399, 16.538], [6.358, 9.928, 20.213], [5.929, 1.526, 13.734], [4.628, 8.975, 19.484], [3.401, 2.938, 14.939], [1.193, 8.922, 19.656], [2.921, 6.692, 23.783], [2.924, 3.887, 23.729], [1.256, 3.652, 19.679], [-0.471, 1.139, 18.559], [-0.581, 9.133, 23.728], [2.922, 5.26, 22.257], [6.414, 6.127, 18.178], [6.436, 4.974, 20.104], [6.428, 1.445, 23.798], [2.924, 0.013, 22.269], [-0.575, 3.888, 23.724], [2.839, 6.292, 18.382], [4.677, 9.1, 21.778], [1.174, 6.38, 21.959], [4.678, 2.596, 23.364], [1.176, 1.128, 21.975], [8.637, -0.253, 17.838], [4.673, 6.374, 21.967], [3.398, 7.175, 16.528], [1.171, 9.103, 21.773], [8.176, 3.852, 21.774], [1.176, 2.599, 23.359], [4.677, 1.124, 21.982], [2.789, 0.996, 18.326], [9.513, 7.232, 16.66], [8.174, 1.128, 21.977], [6.425, 0.01, 22.27], [3.105, 4.593, 17.012], [5.527, 4.248, 17.903], [4.303, 2.116, 17.647], [1.172, 7.844, 23.352], [3.617, 9.574, 17.751], [4.911, 3.364, 19.709], [-0.577, 5.262, 22.251], [6.428, 3.886, 23.732], [8.168, 9.103, 21.777], [8.199, 3.592, 19.734], [-0.789, 6.407, 18.546], [-0.576, 6.692, 23.779], [7.367, 10.004, 15.115], [9.214, 3.775, 15.503], [6.274, 9.274, 17.849], [0.854, 1.995, 15.227], [5.11, 3.56, 13.399], [8.164, 4.92, 17.985], [2.383, 1.468, 14.654], [7.127, -0.105, 16.819], [1.055, 5.97, 15.318], [1.191, 7.491, 17.941], [5.842, 3.733, 15.492], [-0.45, 2.502, 20.07], [4.408, 3.504, 16.562], [4.521, 5.631, 14.124], [3.229, 9.06, 16.044], [0.652, 7.455, 16.143], [-0.692, 5.052, 20.14], [1.076, -0.171, 18.202], [6.142, 6.528, 16.263], [4.73, 6.878, 15.304], [0.819, 3.988, 16.022], [4.496, 8.599, 14.862], [1.182, 2.356, 17.986], [6.831, 1.576, 16.568]]}, "run_times": ["melt and quench of 2 cells with the learned potential PET-MAD, 64 runs (168 atoms): 2,099 to 6,248 s each on 4 vCPUs (AMD EPYC, Intel Xeon).", "r²SCAN relaxation, 127 runs (168 atoms): 336 to 10,335 s each on 16 vCPUs (AMD EPYC, Intel Xeon).", "HSE06 single point, 4 runs (168 atoms): 605 to 1,280 s each on 16 vCPUs (AMD EPYC, Intel Xeon)."]}